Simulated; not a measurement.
{"formula": "Ca2CuAu4Al3", "space_group": "P-4m2", "property": "relaxed structure and formation energy", "method": {"name": "r²SCAN", "program": "our DFT code", "known_error": "On alloys and other crystals with few anions or none in our tests, it missed measured formation enthalpies by 0.05 eV per atom and volumes by 1.5% on average. Its competing phases and elements may have used any of our builds. Put on one zero, their energies agreed within 0.13 meV per atom in nine of ten, but about one magnetic run in fifty ended in another state."}, "notes": ["A learned potential took the relaxation's first steps, and DFT finished it. No distortion of lower symmetry was looked for, except any that an order of spins or orbitals brings, so the crystal may be unstable against one.", "The values with spin–orbit coupling rest on a further run, with no atom moved. All the others leave it out. In our tests on six compounds, our DFT code and VASP differed by 0.01 eV per atom on average in the coupling's effect on the formation energy.", "The hull is built from a list of measured and predicted phases of these elements, in the same method. Most of those were relaxed by a learned potential and then loosely by DFT, which in a few left the potential's cell as it was.", "In our tests the cohesive energies of 22 transition metals missed by 0.4 eV per atom on average, and a compound carries its elements' errors in proportion.", "The states at the Fermi level are averaged over about 0.1 eV.", "A label such as Au1 counts that element's sites, in the structure's order.", "The formation energy is relative to fcc Ca, fcc Cu, fcc Au and fcc Al.", "Our list of phases has no other structure of this formula, so none was compared."], "structure": {"cell": {"a": 4.362, "c": 10.455}, "sites": [["Ca", "2g", 0, 0.5, 0.2454], ["Cu", "1a", 0, 0, 0], ["Au", "1c", 0.5, 0.5, 0.5], ["Au", "1d", 0, 0, 0.5], ["Au", "2g", 0, 0.5, 0.8667], ["Al", "1b", 0.5, 0.5, 0], ["Al", "2g", 0, 0.5, 0.6289]], "relaxed_in": "r²SCAN", "before_relaxation": {"source": "a calculated one from the Alexandria database", "space_group": "P-4m2", "cell": {"a": 4.366, "c": 10.723}, "sites": [["Ca", "2g", 0, 0.5, 0.2438], ["Cu", "1a", 0, 0, 0], ["Au", "1c", 0.5, 0.5, 0.5], ["Au", "1d", 0, 0, 0.5], ["Au", "2g", 0, 0.5, 0.8638], ["Al", "1b", 0.5, 0.5, 0], ["Al", "2g", 0, 0.5, 0.6302]]}}, "values": {"formation_energy_eV_per_atom": -0.594, "energy_above_hull_meV_per_atom": 61, "cohesive_energy_eV_per_atom": 3.85, "band_gap_eV": 0.0, "states_at_fermi_level_per_eV_per_atom": 0.44, "unenhanced_sommerfeld_coefficient_mJ_per_K2_per_mol_of_atoms": 1.04, "density_g_per_cm3": 8.45, "volume_Å3_per_atom": 19.89, "magnetic_order": "none", "formation_energy_with_spin_orbit_eV_per_atom": -0.619, "band_gap_with_spin_orbit_eV": 0.0, "states_at_fermi_level_with_spin_orbit_per_eV_per_atom": 0.43, "dimensions_of_bonding": 3, "is_polar": false, "nearest_neighbours_Å": {"Au–Al": 2.49, "Cu–Au": 2.59, "Ca–Au": 3.3}, "neighbours": {"Ca": "8 Au (4 at 3.30 and 4 at 3.44 Å), 6 Al (4 at 3.35 and 2 at 3.37 Å) and 2 Cu at 3.37 Å", "Cu": "4 Au at 2.59 Å, 4 Al at 3.08 Å and 4 Ca at 3.37 Å [distorted cuboctahedron]", "Au1 and Au2": "4 Al at 2.56 Å, 4 Au at 3.08 Å and 4 Ca at 3.44 Å [distorted cuboctahedron]", "Au3": "3 Al (1 at 2.49 and 2 at 2.59 Å), 2 Cu at 2.59 Å and 4 Ca at 3.30 Å", "Al1": "4 Au at 2.59 Å, 4 Cu at 3.08 Å and 4 Ca at 3.37 Å [distorted cuboctahedron]", "Al2": "5 Au (1 at 2.49 and 4 at 2.56 Å) and 4 Ca at 3.35 Å"}, "lowest_mixture_of_other_formulas": [{"formula": "CaAu2Al", "space_group": "Pnma", "share_of_atoms": 0.578, "formation_energy_eV_per_atom": -0.745, "structure_is_from": "our own calculations"}, {"formula": "CaAu2Al2", "space_group": "P4/nmm", "share_of_atoms": 0.278, "formation_energy_eV_per_atom": -0.689, "structure_is_by_analogy": true}, {"formula": "Cu9Al4", "space_group": "P-43m", "share_of_atoms": 0.144, "formation_energy_eV_per_atom": -0.23, "structure_is_from": "the Materials Project"}], "energy_above_that_mixture_meV_per_atom": 61}, "notes_on_the_results": {"notes": ["No lower state came from starting with parallel spins."]}, "run_times": {"relaxation_and_ground_state": ["The learned potential PET-MAD, first guess at the structure, which DFT may not use (10 atoms): 14 s on 4 vCPUs (AMD EPYC).", "Our DFT code, r²SCAN single point, 5 runs (10 atoms): from 14 s (192 k-points, light settings) to 28 s (192 k-points, spin-polarised, light settings) on 4 vCPUs (AMD EPYC), summing to 1.9 min.", "Our DFT code, r²SCAN relaxation, 2 runs (10 atoms, 5 steps): 12 s (196 k-points) and 17 s (432 k-points) on 16 vCPUs (AMD EPYC).", "Our DFT code, r²SCAN single point with band energies (10 atoms, 256 k-points, bands at 115 k-points): 14 s on 16 vCPUs (AMD EPYC).", "Our DFT code, r²SCAN single point with density of states (10 atoms, 147 k-points, 1,176-point k-mesh for the density of states): 12 s on 16 vCPUs (AMD EPYC).", "Our DFT code, r²SCAN+SOC single point with density of states (10 atoms, 147 k-points, 1,176-point k-mesh for the density of states): 42 s on 16 vCPUs (AMD EPYC).", "Together these used 34 vCPU-minutes."]}}